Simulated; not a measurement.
{"formula": "Fr2KYBr6", "space_group": "Fm-3m", "property": "refractive index and optical absorption", "method": {"name": "r²SCAN+rVV10 by independent particles, moved to HSE06's gap, without excitons, local fields, phonons or spin–orbit coupling", "program": "dft", "known_error": "In our tests on 54 crystals with direct gaps over 1.2 eV, it missed the refractive index measured below the gap by 3% on average, while Abbe numbers were about a quarter too high, and absorption near the edge was often only half the measured."}, "notes": ["The onsets rest on HSE06's gap, which is too narrow in such halides, and leave out excitons, which lower a real edge and so take back part of that error. In our tests on five, that gap lay from 1.5 eV under the measured edge of absorption to 0.3 above it.", "The remaining notes are on the crystal's structure and ground state.", "Nearly all the compounds of Fr from which the hull is built are copies of like elements' compounds, so a missing competing phase is likelier than usual.", "The gap of a halide in r²SCAN+rVV10 is typically 25 to 35% too narrow, by our tests."], "caution": "Some of these results are doubtful; see the notes after them.", "values": {"refractive_index_at_long_wavelengths": 1.73, "electronic_permittivity": 3.01, "refractive_index_at_589_nm": 1.77, "abbe_number": 32, "onset_of_direct_absorption_at_1_per_μm_eV": 5.59, "onset_above_band_gap_eV": 0.19, "onset_of_direct_absorption_at_10_per_μm_eV": 5.7, "direct_absorption_at_589_nm_per_μm": 0, "efficiency_of_an_ideal_solar_cell_0.5_μm_thick_by_direct_absorption_percent": 0.0}, "structure": {"cell": {"a": 11.661}, "sites": [["Fr", "8c", 0.25, 0.25, 0.25], ["K", "4a", 0, 0, 0], ["Y", "4b", 0.5, 0.5, 0.5], ["Br", "24e", 0.2627, 0, 0]], "relaxed_in": "r²SCAN+rVV10", "starting_structure": "a guess, made by putting other elements into another crystal's structure, with its cell estimated from like compounds, by learned potentials and a fit to DFT's volumes"}, "ground_state": {"method": "r²SCAN+rVV10", "program": "dft", "energy_above_hull_meV_per_atom": 4, "magnetic_order": "none"}, "notes_on_the_results": {"notes": ["Every transition is moved up by 0.56 eV, which makes the least direct gap 5.40 eV, as in HSE06. That is also its band gap.", "The transition across r²SCAN+rVV10's least direct gap, at Γ, is forbidden or nearly so: its Kane energy 2|p|²/m is under 0.01 eV. The first transition at that point whose mean Kane energy is 1 eV or more lies 0.22 eV higher.", "Up to 12 eV, the mean ε₂, smoothed by 0.1 eV, has peaks of 4.5 at 6.1 eV, 4.7 at 8.1 eV, 5.2 at 9.0 eV and 2.8 at 10.3 eV.", "Spin–orbit coupling, which is left out, narrows the least direct gap by 0.11 eV, and may move the onsets by as much."]}, "run_times": {"this_property": ["HSE06 single point with band energies (10 atoms, 16 k-points, bands at 2 k-points): 8 s on 16 vCPUs (Intel Xeon).", "r²SCAN+rVV10 single point with independent-particle optics, 2 runs (10 atoms, 4×4×4 k-mesh): 37 s (1 k-point for the optics, 41 empty bands) and 3.1 min (72 empty bands, k·p interpolation between the k-points) on 4 vCPUs (Intel Xeon).", "Together these used 17 vCPU-minutes."]}}